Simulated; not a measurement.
{"material": "Fe(110) on WO₃(−101) (monoclinic tungsten trioxide structure)", "family": "metal films on oxides and halides", "design": {"metal": "Fe(110)", "substrate": "WO3(-101)"}, "interface": "Fe(110) on WO₃(−101) (monoclinic tungsten trioxide structure)", "metal_structure": "bcc", "model": "A clean film on a clean face, at 0 K. It is strained to a common cell with at least six of its atoms to a layer, and never to a smaller one or a multiple of that, even where the two lattices match, so it usually meets the face at many different sites. The work of adhesion is the work to part them, or twice the metal's surface energy if that is less. The contact angle follows from it by the Young–Dupré equation.", "method": "r²SCAN+rVV10 with PAW at 450 eV, in the DFT code. The learned potential PET-MAD searched for the face's reconstruction and the film's placing, and DFT relaxed the lowest that it found, with the ceramic's lower half held and the film's outer layers rigid. There is no dipole correction. Each material's crystal and surface energy, and an insulator's band edges, were calculated once beforehand, and aren't among this design's timed runs.", "check_against_measurements": {"summary": "The work of adhesion was compared with published wetting, mostly read at second hand (Harding 1970, Ogino 1973, Li 1992, Gladkikh 2015, and others). Nearly all is of liquid drops, whose works were divided by 0.78, the median ratio of the liquids' measured tensions to the calculated surface energies. On 46 pairs, changes were 0.73 J/m² off, against 0.84 for predicting none, but changes of substrate alone were no better than predicting none, and Fe, Co and Ni on silica came out about 1 J/m² too low. So the least change is supported only for a change of metal. A single contact angle, fitted to all pairs, does better, at 0.60. Pairs that reacted in the laboratory were left out, though some are allowed here, such as Ti on MgO. The angle was not scored, and the height and the barrier are unchecked. Three pairs that were found later, on Y₂O₃ and BaTiO₃, were missed by 0.4 to 0.6 J/m², and leave those figures nearly as they are. Only 16 of the listed crystals were compared, so the rest are unchecked, as are films of Sb, Bi and compounds.", "properties": {"work of adhesion": {"bar": "missed, with an error in a change of 0.73 J/m² where at most 0.45 was allowed, and 73% of signs right where 80% were needed", "least_change_taken_as_resolved": "0.8 J/m²"}}, "failed": {"a work of adhesion's change between two substrates": "an error in a change of 0.68 J/m², against a bar of 0.45 and 0.60 for predicting no change"}}, "known_limit": "The work to part is the strained film's, while the metal's surface energy is the unstrained one. The contact angle, the cap on the work of adhesion and any interface energy therefore mix the two, and may be biased where the strain changes the film's area by over 5%, as it does in this cell. The size of that bias wasn't calculated.", "warnings": ["A barrier below about 1 eV may be no barrier at all, since r²SCAN's Fermi level stops near its own conduction edge, which lies up to 0.8 eV below HSE06's.", "PET-MAD has no spin and distorts iron films, so this placing is little better than random. A defect left in the film can lower the work by about 0.25 J/m².", "The pair was screened for reactions by a potential with no spin, which can miss this metal's.", "There is no Hubbard U, and no spin unless the metal is a magnet, so electrons that pass to the oxide's cations are poorly described."], "work_of_adhesion_J_per_m2": 1.36, "work_to_part_J_per_m2": 1.36, "work_to_part_before_sides_relax_J_per_m2": 2.53, "work_to_part_by_PET_MAD_J_per_m2": 1.37, "given_back_as_sides_relax_J_per_m2": {"film": 0.04, "ceramic": 1.13}, "contact_angle_degrees": 121, "metal_surface_energy_J_per_m2": 2.84, "ceramic_surface_energy_mean_of_both_faces_J_per_m2": 0.78, "first_layer_above_highest_ceramic_atom_angstrom": 1.34, "first_layer_to_nearest_ceramic_atom": {"Fe–W": {"least_angstrom": 3.42, "mean_angstrom": 4.03, "film_atoms": 9, "film_atoms_near_the_least": 5, "near_means_within_angstrom": 0.35}, "Fe–O": {"least_angstrom": 1.93, "mean_angstrom": 2.77, "film_atoms": 9, "film_atoms_near_the_least": 5, "near_means_within_angstrom": 0.35}}, "in_the_top_angstrom_of_a_cell_of_the_bare_face": "2 O", "area_angstrom2": 56.6, "film_principal_strains": [0.0629, 0.0273], "angle_as_laid_between_film_shortest_in_plane_bond_and_face_shortest_repeat_degrees": 18.9, "k_mesh": [4, 3, 1], "electron_barrier_with_HSE06_edges_eV": 0.0, "ceramic_HSE06_gap_on_its_mesh_eV": 3.1, "barrier_range_over_the_middle_atoms_eV": 0.65, "barrier_definition": "The bulk's HSE06 conduction edge, lined up on the electrostatic potential at the slab's middle atoms, less the slab's r²SCAN+rVV10 Fermi level. The range is the span of those atoms' line-ups. That span is between single sites of a thin, relaxed slab, and isn't the mean's error. In 173 test designs the innermost atoms alone moved the mean by at most about 0.25 eV.", "bulk_HSE06_and_r2SCAN_edges_seconds_on_16_CPUs": 1172, "crystals": ["WO₃ is indexed in P21/c, with a = 7.277 Å, b = 7.432 Å, c = 10.402 Å, β = 132.9°, as DFT relaxed it. It started from the Crystallography Open Database's entry 2106382, which PET-MAD relaxed first."], "structure_relaxed_by_PET_MAD": {"cell_angstrom": [[0.0, 7.432, 0.0], [-7.619, 0.0, 0.0], [0.0, 0.0, 34.366]], "elements": ["W", "W", "O", "O", "O", "O", "O", "O", "O", "O", "O", "O", "O", "O", "W", "W", "W", "W", "O", "O", "O", "O", "O", "O", "O", "O", "O", "O", "O", "O", "W", "W", "W", "W", "O", "O", "O", "O", "O", "O", "O", "O", "O", "O", "O", "O", "W", "W", "W", "W", "O", "O", "O", "O", "O", "O", "O", "O", "O", "O", "O", "O", "W", "W", "Fe", "Fe", "Fe", "Fe", "Fe", "Fe", "Fe", "Fe", "Fe", "Fe", "Fe", "Fe", "Fe", "Fe", "Fe", "Fe", "Fe", "Fe", "Fe", "Fe", "Fe", "Fe", "Fe", "Fe", "Fe", "Fe", "Fe", "Fe", "Fe", "Fe", "Fe", "Fe", "Fe", "Fe", "Fe", "Fe"], "positions_angstrom": [[-3.199, 3.783, 7.18], [-3.421, 0.087, 7.182], [-3.081, 5.615, 7.352], [-3.549, 0.102, 5.5], [-3.116, 3.643, 5.501], [-3.531, 1.896, 7.521], [-4.948, 3.947, 8.006], [-5.064, 7.19, 8.013], [-1.636, 0.184, 7.977], [-1.534, 3.516, 8.002], [-1.716, 5.498, 9.701], [-7.039, 3.962, 9.605], [-7.199, 7.054, 9.626], [-5.478, 1.789, 9.605], [-1.616, 7.284, 9.821], [-5.035, 3.512, 9.832], [-5.47, 7.227, 9.907], [-1.115, 3.585, 9.886], [-4.997, 5.517, 10.19], [-3.28, 3.38, 10.058], [-3.351, 0.192, 10.033], [-1.067, 1.796, 10.076], [-1.172, 7.16, 11.707], [-1.157, 3.978, 11.703], [-5.533, 3.433, 11.713], [-5.512, 0.277, 11.705], [-5.001, 5.64, 13.18], [-3.254, 0.377, 13.228], [-3.35, 3.508, 13.229], [-1.046, 1.931, 13.272], [-5.446, 3.93, 13.497], [-1.131, 0.16, 13.502], [-1.663, 3.876, 13.569], [-4.968, 0.214, 13.574], [-1.73, 5.648, 13.819], [-7.064, 7.251, 13.882], [-7.154, 4.077, 13.885], [-5.389, 1.931, 13.904], [-4.805, 4.023, 15.407], [-4.875, 7.21, 15.446], [-1.706, 0.275, 15.425], [-1.633, 3.501, 15.452], [-1.397, 5.586, 17.177], [-7.006, 3.753, 16.953], [-7.117, 7.407, 16.97], [-5.141, 1.873, 17.095], [-1.585, 7.448, 17.194], [-4.916, 3.726, 17.17], [-5.354, 7.407, 17.23], [-1.146, 3.694, 17.22], [-5.18, 5.577, 17.579], [-3.191, 3.703, 17.617], [-3.312, 0.035, 17.632], [-1.273, 1.859, 17.542], [-0.999, 7.309, 19.231], [-0.788, 3.869, 19.229], [-5.509, 3.477, 19.191], [-5.698, 0.264, 19.214], [-6.78, 5.599, 20.288], [-7.516, 7.27, 22.07], [-6.549, 3.846, 22.145], [-7.24, 1.907, 20.574], [-6.906, 3.736, 20.224], [-7.188, 0.026, 20.246], [-1.448, 9.853, 23.543], [-1.213, 7.245, 23.521], [-0.219, 11.947, 23.425], [-3.82, 9.833, 23.548], [-3.787, 7.228, 23.581], [-2.72, 11.982, 23.452], [1.196, 9.869, 23.499], [-6.365, 7.268, 23.576], [-5.202, 12.005, 23.385], [-1.549, 11.249, 25.249], [0.018, 8.531, 25.093], [-0.012, 6.164, 25.156], [-4.063, 11.286, 25.214], [-2.498, 8.47, 25.073], [-2.523, 6.167, 25.14], [-6.585, 11.284, 25.247], [-5.053, 8.521, 25.044], [-5.067, 6.174, 25.128], [-2.061, 9.75, 26.847], [-1.215, 7.272, 26.847], [-0.368, 12.227, 26.847], [-4.601, 9.75, 26.847], [-3.755, 7.272, 26.847], [-2.908, 12.227, 26.847], [0.478, 9.75, 26.847], [-6.294, 7.272, 26.847], [-5.448, 12.227, 26.847], [-1.215, 10.988, 28.866], [-0.368, 8.511, 28.866], [0.478, 6.034, 28.866], [-3.755, 10.988, 28.866], [-2.908, 8.511, 28.866], [-2.061, 6.034, 28.866], [-6.294, 10.988, 28.866], [-5.448, 8.511, 28.866], [-4.601, 6.034, 28.866]]}, "structure_relaxed_by_DFT": {"cell_angstrom": [[0.0, 7.432, 0.0], [-7.619, 0.0, 0.0], [0.0, 0.0, 34.366]], "elements": ["W", "W", "O", "O", "O", "O", "O", "O", "O", "O", "O", "O", "O", "O", "W", "W", "W", "W", "O", "O", "O", "O", "O", "O", "O", "O", "O", "O", "O", "O", "W", "W", "W", "W", "O", "O", "O", "O", "O", "O", "O", "O", "O", "O", "O", "O", "W", "W", "W", "W", "O", "O", "O", "O", "O", "O", "O", "O", "O", "O", "O", "O", "W", "W", "Fe", "Fe", "Fe", "Fe", "Fe", "Fe", "Fe", "Fe", "Fe", "Fe", "Fe", "Fe", "Fe", "Fe", "Fe", "Fe", "Fe", "Fe", "Fe", "Fe", "Fe", "Fe", "Fe", "Fe", "Fe", "Fe", "Fe", "Fe", "Fe", "Fe", "Fe", "Fe", "Fe", "Fe", "Fe", "Fe"], "positions_angstrom": [[-3.199, 3.783, 7.18], [-3.421, 0.087, 7.182], [-3.081, 5.615, 7.352], [-3.549, 0.102, 5.5], [-3.116, 3.643, 5.501], [-3.531, 1.896, 7.521], [-4.948, 3.947, 8.006], [-5.064, 7.19, 8.013], [-1.636, 0.184, 7.977], [-1.534, 3.516, 8.002], [-1.716, 5.498, 9.701], [-7.039, 3.962, 9.605], [-7.199, 7.054, 9.626], [-5.478, 1.789, 9.605], [-1.616, 7.284, 9.821], [-5.035, 3.512, 9.832], [-5.47, 7.227, 9.907], [-1.115, 3.585, 9.886], [-4.997, 5.517, 10.19], [-3.28, 3.38, 10.058], [-3.351, 0.192, 10.033], [-1.067, 1.796, 10.076], [-1.172, 7.16, 11.707], [-1.157, 3.978, 11.703], [-5.533, 3.433, 11.713], [-5.512, 0.277, 11.705], [-5.001, 5.64, 13.18], [-3.254, 0.377, 13.228], [-3.35, 3.508, 13.229], [-1.046, 1.931, 13.272], [-5.446, 3.93, 13.497], [-1.131, 0.16, 13.502], [-1.663, 3.876, 13.569], [-4.968, 0.214, 13.574], [-1.732, 5.66, 13.769], [-7.059, 7.243, 13.864], [-7.16, 4.083, 13.864], [-5.401, 1.941, 13.884], [-4.83, 4.055, 15.387], [-4.851, 7.198, 15.403], [-1.705, 0.268, 15.391], [-1.656, 3.535, 15.42], [-1.473, 5.6, 17.132], [-7.025, 3.82, 16.961], [-7.114, 7.373, 16.946], [-5.166, 1.887, 16.968], [-1.605, 7.471, 17.194], [-4.921, 3.739, 17.173], [-5.355, 7.434, 17.192], [-1.163, 3.727, 17.21], [-5.121, 5.6, 17.54], [-3.2, 3.663, 17.641], [-3.326, 0.105, 17.648], [-1.256, 1.876, 17.424], [-0.991, 7.385, 19.179], [-0.856, 3.836, 19.224], [-5.548, 3.438, 19.138], [-5.675, 0.368, 19.161], [-6.773, 5.631, 20.062], [-7.431, 7.13, 22.007], [-6.654, 3.995, 22.079], [-7.259, 1.924, 20.669], [-6.944, 3.784, 20.177], [-7.149, 0.074, 20.178], [-1.969, 9.769, 23.472], [-1.174, 7.229, 23.402], [-0.36, 12.194, 23.396], [-4.45, 9.671, 23.486], [-3.668, 7.217, 23.424], [-2.837, 12.206, 23.434], [0.589, 9.782, 23.336], [-6.141, 7.263, 23.437], [-5.323, 12.209, 23.379], [-1.112, 10.981, 25.333], [-0.255, 8.511, 25.289], [0.571, 6.008, 25.317], [-3.651, 10.964, 25.325], [-2.801, 8.474, 25.315], [-1.969, 6.009, 25.322], [-6.19, 10.96, 25.319], [-5.342, 8.481, 25.339], [-4.509, 5.998, 25.317], [-1.965, 9.729, 27.262], [-1.119, 7.251, 27.262], [-0.272, 12.206, 27.262], [-4.505, 9.729, 27.262], [-3.659, 7.251, 27.262], [-2.812, 12.206, 27.262], [0.574, 9.729, 27.262], [-6.198, 7.251, 27.262], [-5.352, 12.206, 27.262], [-1.119, 10.968, 29.28], [-0.272, 8.49, 29.28], [0.574, 6.013, 29.28], [-3.659, 10.968, 29.28], [-2.812, 8.49, 29.28], [-1.965, 6.013, 29.28], [-6.198, 10.968, 29.28], [-5.352, 8.49, 29.28], [-4.505, 6.013, 29.28]]}, "notes_on_the_results": {"warnings": ["The ceramic's top, from which the height is taken, is at its highest O, and 0.51 Å above the bare face's. Of the atoms in its outer 1 Å, 3 of 3 O have risen by 0.44 to 0.96 Å."]}, "run_times": ["search of a film's placings with PET-MAD (100 atoms): 103 s on 16 vCPUs (Intel Xeon).", "r²SCAN+rVV10 relaxation of a slab, 5 runs (36 to 100 atoms): 66 to 3,599 s each on 16 vCPUs (AMD EPYC, Intel Xeon).", "r²SCAN+rVV10 levels of a slab (100 atoms): 157 s on 16 vCPUs (AMD EPYC)."]}